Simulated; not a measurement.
{"formula": "Ca2Ga2O5", "space_group": "Ima2", "property": "spontaneous polarisation and its reversal", "method": {"name": "r²SCAN, by the Berry phase along a path from a relaxed non-polar structure, at 0 K", "program": "The DFT code, with our own scripts for that structure, the path, the branch and the barrier", "known_error": "In our tests on 22 ferroelectric phases, the polarisation at 0 K was typically 28% from the one measured at finite temperature and usually too high, by half or more in all five with barriers under 5 meV per atom. At worst it was 6.6 times the measured one in SrBi₂Ta₂O₉ and 3.5 times in Sn₂P₂S₆, or 1.9 and 2.3 times other published values, which we took up only after seeing those misses. No measurement tests the barrier or the field."}, "notes": ["The polarisation is the change from the reference, a non-polar structure halfway to the reversed crystal, on the one branch that the Berry phase follows over 7 points of a path from there to the crystal, which are interpolated and not relaxed. It is the charge that this route carries, and one that moves other atoms, or turns whole molecules, can give another size or the opposite sign.", "The reference was relaxed with its symmetry held, and is given with its own axes, origin and order of sites.", "The shifts of the crystal's sites run from the reference to the crystal, and are measured from the mean of the O atoms.", "The reference is the top of the path. Another route could be easier.", "The ideal field comes from the path's steepest slope of the energy against the polarisation, with the whole crystal turning over at once. Real crystals switch at far lower fields, by moving the walls between domains, if they don't break down first.", "Of two possible references that were found, DFT was given only the one that a learned potential, PET-OMat, chose after relaxing each itself. No value here is the potential's.", "The remaining notes are on the crystal's structure and ground state.", "The gap in r²SCAN is typically 20 to 30% too narrow, by our tests."], "values": {"spontaneous_polarisation_μC_per_cm2": 40.0, "switching_barrier_upper_bound_meV_per_atom": 62.9, "polar_well_depth_upper_bound_meV_per_atom": 62.9, "ideal_switching_field_upper_bound_MV_per_cm": 32.5, "its_components_along_the_axes_μC_per_cm2": {"c": 40.0}, "quanta_between_branches_μC_per_cm2": {"c": 39.4}, "shifts_along_the_polarisation_Å": {"Ca": 0.23, "Ga1": 0.17, "Ga2": 0.42, "O1": -0.38, "O2": 0.18, "O3": 0.01}, "reference_band_gap_eV": 2.62, "reference_energy_above_the_crystal_meV_per_atom": 62.9, "reference_structure": {"space_group": "Imma", "cell": {"a": 5.262, "b": 14.811, "c": 5.591}, "sites": [["Ca", "8h", 0, 0.1065, 0.4723], ["Ga", "4a", 0, 0, 0], ["Ga", "4e", 0, 0.25, 0.9302], ["O", "4e", 0, 0.25, 0.6061], ["O", "8g", 0.25, 0.5129, 0.25], ["O", "8h", 0, 0.1403, 0.0668]]}}, "structure": {"cell": {"a": 14.581, "b": 5.57, "c": 5.351}, "sites": [["Ca", "8c", 0.1071, 0.0276, 0], ["Ga", "4a", 0, 0, 0.4884], ["Ga", "4b", 0.25, 0.5706, 0.0354], ["O", "4b", 0.25, 0.6238, 0.3855], ["O", "8c", 0.0142, 0.7458, 0.2401], ["O", "8c", 0.1411, 0.0702, 0.4581]], "relaxed_in": "r²SCAN", "starting_structure": "a calculated one from the Materials Project"}, "ground_state": {"method": "r²SCAN", "program": "dft", "energy_above_hull_meV_per_atom": 9, "magnetic_order": "none"}, "notes_on_the_results": {"notes": ["The path has a gap at every point that was calculated."]}, "run_times": {"this_property": ["The learned potential PET-OMat, screening of polarisation-switching paths (18 atoms, 2 paths): 15 s on 4 vCPUs (Intel Xeon).", "r²SCAN relaxation (18 atoms, 48 k-points, 8 steps): 57 s on 4 vCPUs (AMD EPYC).", "r²SCAN single point (18 atoms, 200 k-points): 11 s on 4 vCPUs (AMD EPYC).", "r²SCAN single point with band energies (18 atoms, 48 k-points, bands at 62 k-points): 11 s on 16 vCPUs (AMD EPYC).", "r²SCAN single point with band energies (18 atoms, 48 k-points, bands at 4 k-points): 7 s on 4 vCPUs (AMD EPYC).", "r²SCAN single point with Berry-phase polarisation, 7 runs (18 atoms, 5×5×5 k-mesh): 30 to 38 s each on 4 vCPUs (AMD EPYC), summing to 4.2 min.", "Together these used 26 vCPU-minutes."]}}